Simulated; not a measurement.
{"formula": "TiNbNi", "space_group": "Ima2", "property": "orbital make-up of the electronic states", "method": {"name": "r²SCAN, with Löwdin's projections of the states", "program": "our DFT code", "known_error": "In our tests on 61 crystals, our DFT code and VASP agreed within 0.05 eV on a centre and 1 point on a share nine times in ten, but another choice of orbitals often changes a share by 10 to 60% of itself, and typically moves a centre by 0.1 eV, or by 0.3 for an early metal's d and 0.7 for a metal's p."}, "notes": ["Our DFT code projects the states on free atoms' orbitals, made orthogonal by Löwdin's method, and our own script averages over energy, so counts and shares are approximate.", "A shell's centre is the mean energy of the middle 80% of its filled states, over all its element's atoms, and its marks are the means around their 10% and 90% points. Its count includes its share of the bonds, so a formally empty shell has one too.", "Energies are from the Fermi level, and states are counted down to −12 eV, or −17 for Ti 3d and Nb 4d. A shell may have gaps between its marks, so its centre is a mean and needn't be a level. Weight in a distant band can pull a mark far out, and the centre too.", "Densities of states are of both spins, and are converged to about 5%, except beside narrow peaks and in dips. Those at the Fermi level are averaged over about 0.1 eV, so beside a steep edge they take in its tail.", "The rest of the states lies in shells that aren't named, such as most elements' outer s, or in no orbital, as between the atoms. Most metals' empty p shells aren't projected on, so their neighbours' counts and shares take in part of that weight."], "structure": {"cell": {"a": 4.856, "b": 6.092, "c": 6.106}, "sites": [["Ti", "4b", 0.25, 0.1598, 0], ["Nb", "4b", 0.25, 0.6557, 0.1836], ["Ni", "4a", 0, 0, 0.3377]], "relaxed_in": "r²SCAN", "starting_structure": "a calculated one from the Alexandria database"}, "values": {"filled_shells": {"Ti 3d": {"electrons_per_atom": 2.8, "centre_eV": -1.55, "lower_mark_eV": -3.7, "upper_mark_eV": -0.2}, "Nb 4d": {"electrons_per_atom": 4.4, "centre_eV": -1.95, "lower_mark_eV": -4.0, "upper_mark_eV": -0.4}, "Ni 3d": {"electrons_per_atom": 8.7, "centre_eV": -2.73, "lower_mark_eV": -3.8, "upper_mark_eV": -1.4}}, "states_at_the_fermi_level_per_eV_per_atom": 0.99, "mean_states_per_eV_per_atom_in_ranges_from_the_fermi_level": {"−1.5 to 0 eV": 1.15, "−0.3 to 0 eV": 0.98, "0 to 0.3 eV": 1.11, "0 to 1.5 eV": 1.02}, "shares_at_the_fermi_level_percent": {"Ti 3d": 39, "Nb 4d": 34, "Ni 3d": 11, "the rest": 15}, "states_at_the_fermi_level_per_eV_per_atom_of_its_element": {"Ti 3d": 1.17, "Nb 4d": 1.0, "Ni 3d": 0.34}}, "ground_state": {"method": "r²SCAN", "program": "our DFT code", "energy_above_hull_meV_per_atom": 36, "magnetic_order": "none"}, "notes_on_the_results": {"notes": ["Within 1.5 eV of the Fermi level the density of states, per eV and atom and averaged over about 0.1 eV, is highest (1.41) at −0.85 eV. Within 1.5 eV of the Fermi level it is lowest (0.82) at +1.45 eV.", "The remaining notes are on the crystal's structure and ground state.", "Another structure of this formula, one from Alexandria in space group Fmmm, lies 14 meV per atom below the crystal."]}, "run_times": {"this_property": ["Our DFT code, r²SCAN single point with density of states (6 atoms, 9×9×9 k-mesh, 17×17×17 k-mesh for the density of states): 51 s on 16 vCPUs (AMD EPYC)."]}}